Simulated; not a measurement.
{"formula": "BaLaRh4", "space_group": "F-43m", "property": "plasma frequency and Fermi velocity", "method": {"name": "r²SCAN", "program": "The DFT code and BoltzTraP2 26.3.1", "known_error": "In our tests on 28 metals, its plasma frequencies missed the measured ones by 13% in the median and were mostly too high, most of all in the magnets Fe and FeSn, at 1.7 and 2.6 times the measured."}, "notes": ["BoltzTraP2 interpolated the bands from 72 irreducible k-points. The sums over the Fermi surface are at 300 K, without spin–orbit coupling. The plasma frequency is Drude's, unscreened. All electrons are taken to have one mean free path λ, which isn't calculated. Correlations that make electrons heavier are left out."], "values": {"plasma_frequency_eV": 4.08, "rms_fermi_velocity_1e5_m_per_s": 4.24, "resistivity_times_mean_free_path_1e-16_ohm_m2": 13.5}, "structure": {"cell": {"a": 7.741}, "sites": [["Ba", "4a", 0, 0, 0], ["La", "4c", 0.25, 0.25, 0.25], ["Rh", "16e", 0.6247, 0.6247, 0.6247]], "relaxed_in": "r²SCAN", "starting_structure": "a calculated one from the Alexandria database"}, "ground_state": {"method": "r²SCAN", "program": "dft", "energy_above_hull_meV_per_atom": 21, "magnetic_order": "none"}, "notes_on_the_results": {"notes": ["On their own k-mesh, these sums have 0.68 states per eV and atom at the Fermi level."]}, "run_times": {"this_property": ["r²SCAN single point with band energies, 3 runs (6 atoms, 7×7×7 k-mesh): from 10 s (bands at 35 k-points) to 42 s (bands at 320 k-points) on 4 vCPUs (AMD EPYC), summing to 67 s.", "BoltzTraP2, band interpolation and Boltzmann transport, 2 runs (6 atoms, 5 bands): 6 s (35 irreducible k-points) and 6 s (72 irreducible k-points) on 4 vCPUs (Intel Xeon).", "Together these used 5.3 vCPU-minutes."]}}